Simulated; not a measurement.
{"formula": "CaAsS3", "space_group": "P2_1/c", "property": "electronic permittivity and Born charges", "method": {"name": "HSE06 perturbation theory, with the ions held, on the structure from r²SCAN", "program": "dft", "known_error": "In our tests of HSE06 on 19 crystals without moments, the electronic permittivity was typically 2% from the measured one, and at worst 35% too low."}, "notes": ["The indices and the reflectance, at normal incidence, hold well below the gap and above the vibrations, and the polarisability is by Clausius and Mossotti's relation. A single permittivity is a mean over directions, and the single index and the reflectance follow from the mean electronic permittivity. The principal indices are listed lowest first, and the birefringence is their spread.", "Tensors have x along a and y in the plane of a and b, and a Born tensor is that of the atom at its site's listed position, with a row for each direction of the field. An element's sites are numbered in the structure's order.", "The structure's stability wasn't tested in HSE06.", "The remaining notes are on the crystal's structure and ground state.", "The gap in r²SCAN is typically 20 to 30% too narrow, by our tests."], "values": {"electronic_permittivity": 5.17, "refractive_index": 2.27, "principal_refractive_indices": [2.248, 2.27, 2.301], "birefringence": 0.054, "reflectance_below_the_gap": 0.151, "electronic_polarisability_Å3_per_formula_unit": 16.3, "electronic_permittivity_tensor": [[5.07, 0, 0.06], [0, 5.15, 0], [0.06, 0, 5.28]], "born_charges_e": [{"site": "Ca", "mean": 2.56, "tensor": [[2.59, -0.07, -0.14], [0.22, 2.55, -0.11], [0.14, -0.5, 2.54]]}, {"site": "As", "mean": 2.14, "tensor": [[2.28, -0.17, -0.07], [-0.17, 2.11, -0.27], [-0.05, 0.06, 2.02]]}, {"site": "S1", "mean": -1.6, "tensor": [[-1.48, 0.24, 0.29], [0.29, -1.92, -0.31], [0.23, -0.33, -1.4]]}, {"site": "S2", "mean": -1.56, "tensor": [[-1.75, 0.08, 0.17], [-0.13, -1.3, 0.07], [0, -0.32, -1.61]]}, {"site": "S3", "mean": -1.55, "tensor": [[-1.64, 0.07, -0.24], [0.23, -1.45, -0.14], [-0.32, -0.34, -1.55]]}]}, "structure": {"cell": {"a": 6.731, "b": 7.373, "c": 11.407, "beta": 123.82}, "sites": [["Ca", "4e", 0.2137, 0.1201, 0.2565], ["As", "4e", 0.1474, 0.6151, 0.0712], ["S", "4e", 0.0791, 0.1813, 0.9255], ["S", "4e", 0.2822, 0.7032, 0.9485], ["S", "4e", 0.406, 0.0152, 0.767]], "relaxed_in": "r²SCAN", "starting_structure": "a calculated one from the Alexandria database"}, "ground_state": {"method": "r²SCAN", "program": "dft", "energy_above_hull_meV_per_atom": 53, "magnetic_order": "none"}, "run_times": {"this_property": ["HSE06 single point (20 atoms, 12 k-points): 33 s on 16 vCPUs (Intel Xeon).", "HSE06 DFPT permittivity and Born charges with their ground state (20 atoms, 12 k-points, further k-points of its own for the field's response): 2.1 min on 32 vCPUs (Intel Xeon).", "Together these used 76 vCPU-minutes."]}}